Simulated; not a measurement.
{"property": "core-level binding energies and their shifts (XPS)", "surface": "α-cristobalite SiO₂(101) with 4.9 single silanols per nm²", "species": "TaI5 (tantalum pentaiodide), adsorbed whole. Its Ta is bonded to 1 O of the surface. It accepts 3 hydrogen bonds.", "series": ["Core levels after adsorption of compounds of Ta on α-cristobalite SiO₂(101) with 4.9 single silanols per nm², changing the ligands", "Core levels after adsorption of TaI5 on the metals, nitrides and oxides that meet in selective deposition, changing the surface"], "slab": "The slab was cut from the bulk crystal, with two sheets of tetrahedra. Its lowest layers are held at the bulk's places, and their cut bonds are capped with H. Its top was annealed with the learned potential PET-MAD-S 1.6, and r²SCAN+rVV10 then chose among several forms. Here its cell has 64 O, 32 Si, 16 H, Ta and 5 I in all, on 1.63 nm², which makes 0.61 of the added species per nm².", "definition": "A binding energy is the energy that takes one electron out of that atom's core shell, with the other electrons relaxed and the nuclei held, as in the main line of an X-ray photoelectron spectrum (XPS). It counts from the clean face's vacuum level, with the substrate's own lines held where they are on the clean face, as spectra are aligned in practice. A measured spectrum counts from the sample's Fermi level, and so lies several eV lower, so it's the distances between the lines here, the substrate's included, that compare with one. A shift is this line less the other, so that a positive one is a higher binding energy. Its initial-state part is the change in the depth of the shell's Kohn–Sham level without a hole, and its final-state part is the rest, which is negative where the hole is better screened. Satellites, multiplets and vibrations are left out.", "method": "Plane-wave PAW DFT in VASP 6.6.1, in r²SCAN, HSE06 and PBEsol, all on that one structure, with a cutoff of 450 eV, real-space projectors, Gaussian smearing of 0.05 eV, the Γ point, and the Coulomb kernel cut off across the vacuum. The PAW files are O, Si_GW, H, Ta_pv and I. Each energy is the difference of two self-consistent total energies, with and without the hole (ΔSCF). The hole is spherical and has no spin, and the rest of the core is frozen. The runs have no spin. The electron leaves the slab. Our own classical correction turns the thin slab, with a hole in every cell, into a thick solid with one hole. It treats the hole as a charge in a layered dielectric (after Komsa and Pasquarello, Phys. Rev. Lett. 110, 095505, 2013), whose permittivity is the slab's own answer to a field in r²SCAN. With a hole the bands' fillings are held, with few or no empty bands, so VASP's warnings of too few bands and of their order are expected. The energy is minimised until a step gains under 3 meV, or for at most 16 steps (twice, if those still gain over 30), in PBEsol from the ground state's orbitals, and then in each other functional from the last one's. That aims at the state which grows out of the ground state, though where the hole pulls an empty level down, electrons can drift into it. Charges are Bader's, from critic2, and count the hole's own. They're only a rough guide to a shift, since a hole makes its atom's basin swell, and the border between two atoms of one element moves easily. So a species' gain of Bader electrons overstates what the hole draws from the slab, most of all where its atom is bonded to the surface. A bond here is a distance within about 0.4 Å of the sum of two covalent radii.", "scale": "The calculation gives only differences, so each functional is made to match one measured line of each element, which no shift depends on: Ta 4f7/2 at 21.6 eV from the Fermi level in tantalum (as given by the X-Ray Data Booklet), with HSE06 made to match r²SCAN on TaCl5 gas instead; I 3d5/2 at 627.56 eV in HI gas (as given by Beach, 1985); O 1s at 539.9 eV in H2O gas (as given by Ozaki et al., 2016); Si 2p3/2 at 107.1 eV in SiH4 gas (our estimate from the 107.3 eV that Ozaki et al., 2016 give for Si 2p, which we take for the doublet's centre). ", "known_errors": "Our lab check was on OH, water and small molecules on oxides, half of them on TiO₂. r²SCAN missed 14 measured shifts between two lines of one element in one sample by 0.30 eV on average, or 11% of their mean size (HSE06 by 0.31 eV and PBEsol by 0.29 eV), and by 1.1 at most, and had the right sign in 14 of the 14 of 0.2 eV or more. It missed 4 distances between lines of unlike elements by 0.34 eV on average, or 0.16% (HSE06 by 0.26 eV and PBEsol by 0.53 eV), and by 0.5 at most. That met our own marks. It had no case like this one, with such a species on this sort of substrate, so these values' errors may be larger. A transition metal's own line in a compound is less sure: r²SCAN missed 6 measured shifts of Ti, Cr, Fe and Co between gases by 0.45 eV on average, or 18% (HSE06 by 0.30 eV). The scale of Ta is set in a metallic crystal, and carries over to other materials less well. On such scales r²SCAN's binding energies of gases were off from measurements by -0.1 to +0.1 eV for Sn, -1.2 to -0.3 eV for Ti, -1.1 to -0.3 eV for Cr, +0.3 to +0.4 eV for Fe and +0.2 to +0.9 eV for Co (at most 0.3%), and no other element was tested. A distance between such a line and another element's has that error too, and shifts between like compounds should be surer. On the molecules by which we chose the PAW files, r²SCAN's shifts differed on average from those of all-electron PySCF, whose whole core relaxes, by 0.19 eV for Ta (6%; 3 molecules; 0.07 eV in the final-state part alone), 0.05 eV for I (1%; 3 molecules; 0.32 eV in the final-state part alone), 0.03 eV for O (2%; 8 molecules; 0.05 eV in the final-state part alone) and 0.18 eV for Si (7%; 6 molecules; 0.11 eV in the final-state part alone). In tests on a few insulators and semiconductors, a line moved by 0.03 eV on average and 0.16 at most with the holes twice as far apart, at the same coverage (21 holes, in PBEsol); by 0.03 eV on average and 0.10 at most with a thicker slab (9 holes, in PBEsol); by 0.01 eV on average and 0.08 at most with a finer k-mesh (15 holes, in PBEsol); by 0.03 eV on average and 0.13 at most with a cutoff of 600 eV and exact projectors (9 holes, in r²SCAN). Between our thin slabs of one compound, the distance of the substrate's own lines from each other varies by up to about 0.4 eV (0.7 in SrTiO₃). No shift of a surface species from a free molecule was checked against measurements, and such a one also has the error of the face's vacuum level. The lines are for this coverage, and include the field of the species in the other cells. In three PBEsol tests outside metals, a quarter of the coverage moved a line by 0.14 to 0.37 eV, or 14 to 27% of the species' change to the vacuum level. A line also depends on its structure: bonds 0.02 Å shorter moved one molecule's Hf 4f by 0.22 eV.", "substrate": {"about": "Its own lines are of a hole on one atom near the clean slab's middle, which is only 4 Å under its outermost atoms, moved by their initial-state shifts to the mean of that element's atoms there.", "binding_energy_eV": {"Si 2p3/2": {"r²SCAN": 108.64, "HSE06": 108.69, "PBEsol": 108.4}, "O 1s": {"r²SCAN": 537.97, "HSE06": 537.95, "PBEsol": 537.94}}, "electronic_permittivity_in_the_slab's_middle_in_r²SCAN": 2.2, "change_of_the_vacuum_level_from_the_clean_face's_in_r²SCAN_eV": -0.06}, "lines": [{"line": "Ta 4f7/2", "atom": "Ta1", "which_is": "Ta in TaI5, bonded to 5 I, and to O of the surface", "atoms_like_it_with_itself": 1, "bond_lengths_ang": {"I": [2.63, 2.68, 2.68, 2.77, 2.8], "surface O": [2.3]}, "height_over_the_clean_face's_outermost_heavy_atom_ang": 2.2, "binding_energy_eV": {"r²SCAN": 32.0, "HSE06": 32.04, "PBEsol": 31.47}, "shifts": [{"from": "free TaI5's Ta bonded to 5 I", "eV": {"r²SCAN": -0.25, "HSE06": -0.21, "PBEsol": -0.31}, "initial-state_part_in_r²SCAN_eV": 0.38, "final-state_part_in_r²SCAN_eV": -0.63}], "in_r²SCAN": {"bader_charge_without_and_with_the_hole_e": [1.98, 1.49], "species'_gain_of_bader_electrons_with_the_hole": 0.13, "correction_for_the_hole's_images_already_included_eV": 2.28}}, {"line": "I 3d5/2", "atom": "I2", "which_is": "I in TaI5, bonded to Ta", "atoms_like_it_with_itself": 5, "bond_lengths_ang": {"Ta": [2.68]}, "height_over_the_clean_face's_outermost_heavy_atom_ang": 1.5, "binding_energy_eV": {"r²SCAN": 625.26, "HSE06": 625.3, "PBEsol": 625.27}, "shifts": [{"from": "free TaI5's I bonded to Ta (the mean of 5 such atoms, at 625.97 eV in r²SCAN, which lie from 625.67 to 626.18)", "eV": {"r²SCAN": -0.71, "HSE06": -0.72, "PBEsol": -0.72}, "initial-state_part_in_r²SCAN_eV": -0.06, "final-state_part_in_r²SCAN_eV": -0.65}], "in_r²SCAN": {"bader_charge_without_and_with_the_hole_e": [-0.33, 0.15], "species'_gain_of_bader_electrons_with_the_hole": 0.09, "range_of_the_like_atoms'_initial-state_shifts_from_this_one_eV": [-0.17, 0.36], "correction_for_the_hole's_images_already_included_eV": 2.25}}, {"line": "O 1s", "atom": "O3", "which_is": "surface O bonded to H and Si, and to Ta of the species", "atoms_like_it_with_itself": 1, "bond_lengths_ang": {"H": [0.98], "Si": [1.69], "species Ta": [2.3]}, "hydrogen_bonds": ["donated to O, 2.18 Å from the H"], "height_over_the_clean_face's_outermost_heavy_atom_ang": 0.1, "binding_energy_eV": {"r²SCAN": 539.2, "HSE06": 539.21, "PBEsol": 539.08}, "shifts": [{"from": "the substrate's own line", "eV": {"r²SCAN": 1.22, "HSE06": 1.26, "PBEsol": 1.13}, "initial-state_part_in_r²SCAN_eV": 1.6, "final-state_part_in_r²SCAN_eV": -0.38}], "in_r²SCAN": {"bader_charge_without_and_with_the_hole_e": [-1.49, -0.95], "correction_for_the_hole's_images_already_included_eV": 2.17}}], "agreement_of_the_functionals": {"shifts_whose_sign_they_agree_on": 3, "shifts_whose_sign_they_disagree_on": 0, "their_mean_span": "0.08 eV, or 11% of the shifts' mean size"}, "clean_face's_top_atoms'_binding_energies_in_r²SCAN_eV": ["O bonded to H and Si, 0.3 Å deep: 538.52", "O bonded to 2 Si, 1.3 Å deep: 538.13", "O bonded to 2 Si, 1.9 Å deep: 538.04", "O bonded to 2 Si, 2.9 Å deep: 537.98"], "structure": {"about": "In Å, with z along the outward normal. The atoms with lines are numbered, and the rest of the species and the slab's nearest atoms follow.", "cell_ang": [[12.857, 0.0, 0.0], [-2.052, 12.692, 0.0], [0.0, 0.0, 23.0]], "atoms": ["Ta1 0.00 0.00 0.00", "I2 2.53 0.46 -0.76", "O3 -0.42 -0.64 -2.17", "I 0.75 -2.68 0.33", "I 0.33 0.65 2.52", "I -2.58 -0.91 0.41", "I -0.88 2.39 -0.85", "H -0.48 -1.61 -2.24", "Si -0.38 0.12 -3.67", "O -0.25 -1.08 -4.74", "H -3.84 -1.09 -1.88", "O 0.86 1.13 -3.65", "H 2.74 -3.24 -1.42", "O -1.76 0.89 -3.97", "H -0.29 -4.14 -1.86", "O -0.49 -3.74 -2.71", "O 1.98 -2.15 -3.99", "O -4.20 -0.67 -2.67", "H -4.15 1.79 -1.98", "Si 0.84 -2.22 -5.13"]}, "run_times": ["the ground state of a slab in VASP, in PBEsol and then r²SCAN and then HSE06, with its answer to a field (118 atoms): 1,774 s on 16 vCPUs (AMD EPYC).", "a core hole of a slab in VASP, in PBEsol and then r²SCAN and then HSE06, 3 runs (118 atoms): 800 to 971 s each on 16 vCPUs (AMD EPYC, Intel Xeon)."]}